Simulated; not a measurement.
{"formula": "La2NiRhZn4", "space_group": "Amm2", "property": "electric field gradients and quadrupole couplings", "method": {"name": "r²SCAN", "program": "our DFT code", "known_error": "In our tests on 74 crystals, 83 quadrupole couplings of various elements lay typically 10% from the measured ones, and within 25% four times in five, though small ones can be far off."}, "notes": ["The gradients are for atoms at rest. Vzz is the tensor's principal value of largest size. A coupling is the size of eQVzz/h, for the isotope's tabulated quadrupole moment Q (Stone, IAEA, INDC(NDS)-0833, 2021). A site's number counts its element's sites in the structure's order.", "The gradient at Ni is less sure than the known error says. In our repeats of gradients over 0.3 × 10²¹ V/m² that passed our other checks, our DFT code's and VASP's sizes differed by over a quarter at 17 of 48 sites of Ni and 12 of 44 of Ir, against 4% of all others."], "caution": "Some of these results are doubtful; see the notes after them.", "structure": {"cell": {"a": 7.584, "b": 4.081, "c": 9.837}, "sites": [["La", "2a", 0, 0, 0], ["La", "2b", 0.5, 0, 0.1142], ["Ni", "2a", 0, 0, 0.268], ["Rh", "2b", 0.5, 0, 0.8479], ["Zn", "4c", 0.1909, 0, 0.7179], ["Zn", "4c", 0.2919, 0, 0.3934]], "relaxed_in": "r²SCAN", "starting_structure": "a calculated one from the Open Quantum Materials Database"}, "values": {"sites": {"La1": {"Vzz_1e21_V_per_m2": -6.26, "asymmetry": 0.11, "Vzz_axis": "along b", "isotope": "139La", "quadrupole_coupling_size_MHz": 31.2, "highest_NQR_line_MHz": 6.67}, "La2": {"Vzz_1e21_V_per_m2": -3.44, "asymmetry": 0.8, "Vzz_axis": "along b", "isotope": "139La", "quadrupole_coupling_size_MHz": 17.2, "highest_NQR_line_MHz": 3.42}, "Ni": {"Vzz_1e21_V_per_m2": 8.51, "asymmetry": 0.2, "isotope": "61Ni", "quadrupole_coupling_size_MHz": 33.3, "highest_NQR_line_MHz": 16.8}, "Rh": {"Vzz_1e21_V_per_m2": 16.2, "asymmetry": 0.57}, "Zn1": {"Vzz_1e21_V_per_m2": 2.89, "asymmetry": 0.81, "isotope": "67Zn", "quadrupole_coupling_size_MHz": 8.51, "highest_NQR_line_MHz": 2.32}, "Zn2": {"Vzz_1e21_V_per_m2": 2.76, "asymmetry": 0.07, "isotope": "67Zn", "quadrupole_coupling_size_MHz": 8.13, "highest_NQR_line_MHz": 2.44}}}, "ground_state": {"method": "r²SCAN", "program": "our DFT code", "energy_above_hull_meV_per_atom": 12, "magnetic_order": "none"}, "notes_on_the_results": {"notes": ["At Ni, Rh, Zn1 and Zn2, a coarser mesh of k-points may change the gradient by up to a quarter, or by 0.04 × 10²¹ V/m² where it is small.", "Where the asymmetry is near 1, Vzz's sign and axis say little."]}, "run_times": {"this_property": ["Our DFT code, r²SCAN single point with electric field gradients, 2 runs (8 atoms): 34 s (1,344 k-points) and 59 s (2,880 k-points) on 16 vCPUs (AMD EPYC)."]}}